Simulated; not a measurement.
{"formula": "Ba2Sr3Pd2", "space_group": "C2/m", "property": "plasma frequency and Fermi velocity", "method": {"name": "r²SCAN", "program": "The DFT code and BoltzTraP2 26.3.1", "known_error": "In our tests on 28 metals, its plasma frequencies missed the measured ones by 13% in the median and were mostly too high, most of all in the magnets Fe and FeSn, at 1.7 and 2.6 times the measured."}, "notes": ["BoltzTraP2 interpolated the bands from 12517 irreducible k-points. The sums over the Fermi surface are at 300 K, without spin–orbit coupling. The plasma frequency is Drude's, unscreened. All electrons are taken to have one mean free path λ, which isn't calculated. Correlations that make electrons heavier are left out."], "structure": {"cell": {"a": 14.311, "b": 4.297, "c": 10.359, "beta": 117.07}, "sites": [["Ba", "4i", 0.3217, 0, 0.2053], ["Sr", "2a", 0, 0, 0], ["Sr", "4i", 0.1239, 0, 0.4207], ["Pd", "4i", 0.3247, 0, 0.7557]], "relaxed_in": "r²SCAN", "starting_structure": "a calculated one from the Alexandria database"}, "values": {"plasma_frequency_eV": 1.76, "rms_fermi_velocity_1e5_m_per_s": 2.99, "resistivity_times_mean_free_path_1e-16_ohm_m2": 50.4, "lowest_plasma_frequency_eV": 1.7, "highest_plasma_frequency_eV": 1.84, "resistivity_times_mean_free_path_along_best_axis_1e-16_ohm_m2": 44.0, "resistivity_times_mean_free_path_along_worst_axis_1e-16_ohm_m2": 54.3}, "ground_state": {"method": "r²SCAN", "program": "dft", "energy_above_hull_meV_per_atom": 33, "magnetic_order": "none"}, "notes_on_the_results": {"notes": ["The plasma frequency is 1.84 eV at 11° from the normal to the ab plane, 1.73 along b and 1.70 at 11° from a, with a root mean square of 1.76. On their own k-mesh, these sums have 0.54 states per eV and atom at the Fermi level.", "The resistivity times λ is 44.0 × 10⁻¹⁶ Ω m² at 16° from the normal to the ab plane and 54.3 across that direction, with a harmonic mean of 50.4."]}, "run_times": {"this_property": ["r²SCAN single point with band energies, 19 runs (7 atoms, 189 k-points): from 11 s (bands at 85 k-points) to 43 s (bands at 1,788 k-points) on 16 vCPUs (AMD EPYC), summing to 8.9 min.", "BoltzTraP2, band interpolation and Boltzmann transport, 4 runs (7 atoms, 5 bands): from 2 s (85 irreducible k-points) to 8 s (1,528 irreducible k-points) on 4 vCPUs (Intel Xeon), summing to 14 s.", "BoltzTraP2, band interpolation and Boltzmann transport, 2 runs (7 atoms, 5 bands): 50 s (4,338 irreducible k-points) and 7.6 min (12,517 irreducible k-points) on 32 vCPUs.", "Together these used 6.9 vCPU-hours."]}}